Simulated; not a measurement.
{"formula": "(P3N5H5Cl4)(P2O2NCl4)", "space_group": "P-1", "property": "refractive index and optical absorption", "method": {"name": "r²SCAN+rVV10 by independent particles, moved to HSE06's gap, without excitons, local fields, phonons or spin–orbit coupling", "program": "dft", "known_error": "In our tests on three crystals of molecules or rare-gas atoms the refractive index was 6 to 9% too high, partly because their relaxed cells are denser than the measured ones."}, "notes": ["The onsets rest on HSE06's gap, which is too narrow in such crystals, and leave out excitons, which lower a real edge and so take back much of that error, or reverse it. In our two tests, that gap lay 0.3 and 0.4 eV above the measured edge of absorption.", "Coordinates of k are in the reciprocal axes of the conventional cell.", "The remaining notes are on the crystal's structure and ground state.", "In a crystal of molecules, the gap in r²SCAN+rVV10 was typically 35 to 45% narrower than by G₀W₀ in our tests."], "caution": "Some of these results are doubtful; see the notes after them.", "structure": {"cell": {"a": 7.979, "b": 10.725, "c": 11.288, "alpha": 99.58, "beta": 100.41, "gamma": 100.71}, "sites": [["P", "2i", 0.0513, 0.238, 0.3406], ["P", "2i", 0.0608, 0.7856, 0.9177], ["P", "2i", 0.2323, 0.6426, 0.774], ["P", "2i", 0.3181, 0.6828, 0.3654], ["P", "2i", 0.3811, 0.1583, 0.6908], ["O", "2i", 0.189, 0.1416, 0.6612], ["O", "2i", 0.2761, 0.6195, 0.4671], ["N", "2i", 0.0313, 0.1141, 0.4031], ["N", "2i", 0.0575, 0.1937, 0.2003], ["N", "2i", 0.117, 0.6841, 0.6583], ["N", "2i", 0.1844, 0.6863, 0.8999], ["N", "2i", 0.2144, 0.3403, 0.4328], ["N", "2i", 0.4833, 0.2509, 0.6193], ["H", "2i", 0.0465, 0.9735, 0.6417], ["H", "2i", 0.0677, 0.1272, 0.4964], ["H", "2i", 0.1561, 0.663, 0.5757], ["H", "2i", 0.2334, 0.4377, 0.4379], ["H", "2i", 0.3133, 0.3087, 0.4805], ["Cl", "2i", 0.0875, 0.2719, 0.9683], ["Cl", "2i", 0.167, 0.8103, 0.3375], ["Cl", "2i", 0.2104, 0.9559, 0.0174], ["Cl", "2i", 0.2089, 0.4513, 0.7358], ["Cl", "2i", 0.2361, 0.547, 0.2062], ["Cl", "2i", 0.473, 0.219, 0.8743], ["Cl", "2i", 0.4415, 0.9817, 0.6597], ["Cl", "2i", 0.4857, 0.7083, 0.7792]], "relaxed_in": "r²SCAN+rVV10", "starting_structure": "a calculated one from the Materials Project"}, "values": {"refractive_index_at_long_wavelengths": 1.68, "electronic_permittivity": 2.83, "refractive_index_at_589_nm": 1.7, "refractive_index_at_589_nm_by_polarisation": {"at 27° from c": 1.69, "at 28° from a": 1.69, "at 33° from b": 1.73}, "birefringence_at_long_wavelengths": 0.035, "birefringence_at_589_nm": 0.037, "abbe_number": 49, "onset_of_direct_absorption_at_1_per_μm_eV": 6.12, "onset_above_band_gap_eV": 0.57, "onset_of_direct_absorption_at_10_per_μm_eV": 7.05, "direct_absorption_at_589_nm_per_μm": 0, "efficiency_of_an_ideal_solar_cell_0.5_μm_thick_by_direct_absorption_percent": 0.0}, "ground_state": {"method": "r²SCAN+rVV10", "program": "dft", "energy_above_hull_meV_per_atom": 48, "magnetic_order": "none"}, "notes_on_the_results": {"notes": ["Every transition is moved up by 1.06 eV, which makes the least direct gap 5.56 eV, as in HSE06. That is also its band gap, to within 0.02 eV.", "The transition across r²SCAN+rVV10's least direct gap, at the zone-boundary point k = (−0.5, 0.5, 0.5), is forbidden or nearly so: its Kane energy 2|p|²/m is under 0.01 eV. The first transition at that point whose mean Kane energy is 1 eV or more lies 1.66 eV higher.", "Direct absorption that is under 1 per μm, but can still matter in a thick piece, begins at the least direct gap of 5.56 eV.", "Some polarisation reaches 1 per μm at 5.61 eV, but from 5.83 to 6.07 eV none does, and only at 6.23 eV do they all. The first polarisation lies at 13° from c and the last at 15° from c, 22° apart. In between, the strongest absorption falls back to 0.00 per μm, at 5.92 eV.", "Up to 13 eV, the mean ε₂, smoothed by 0.1 eV, has peaks of 1.3 at 7.3 eV, 3.5 at 8.1 eV and 4.7 at 11.5 eV.", "A weaker band lies below the main absorption, and the onset at 1 per μm may be either's."]}, "run_times": {"this_property": ["HSE06 single point with band energies (52 atoms, 6 k-points, bands at 6 k-points): 48 s on 32 vCPUs (Intel Xeon).", "r²SCAN+rVV10 single point with independent-particle optics (52 atoms, 24 k-points, 12-point k-mesh for the optics, 309 bands, k·p interpolation between the k-points): 55 s on 16 vCPUs (AMD EPYC).", "r²SCAN+rVV10 single point with independent-particle optics (52 atoms, 24 k-points, 1 k-point for the optics, 98 empty bands): 48 s on 16 vCPUs (AMD EPYC).", "Together these used 53 vCPU-minutes."]}}